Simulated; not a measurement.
{"formula": "SrCu(SeO3)2", "space_group": "C2/c", "property": "magnetic ordering temperature, exchange couplings and magnons", "method": {"name": "r²SCAN fit to collinear orders' energies, with a classical Monte Carlo", "program": "The DFT code and UppASD 6.0.2", "known_error": "On insulators in our tests, it came within a quarter of the measured ordering temperature for 8 of 17, and was mostly too high."}, "notes": ["The couplings are from the energies of collinear orders, with the relaxed crystal held. 14 runs were made, in cells of up to 40 atoms. The k-meshes have 15 to 30 points.", "The Curie–Weiss temperature is much rougher than an ordering temperature, and can have the wrong sign where couplings compete.", "With the same couplings, quantum spins S would have mean-field and Curie–Weiss temperatures (S + 1)/S times as large as these classical ones.", "The remaining notes are on the crystal's structure and ground state.", "r²SCAN can choose the wrong magnetic order, or give one to a crystal that really has none."], "caution": "Some of these results are doubtful; see the notes after them.", "structure": {"cell": {"a": 8.009, "b": 5.135, "c": 14.913, "beta": 90.35}, "sites": [["Sr", "4e", 0, 0.0544, 0.25], ["Cu", "4a", 0, 0, 0], ["Se", "8f", 0.1461, 0.4969, 0.4071], ["O", "8f", 0.0249, 0.293, 0.0823], ["O", "8f", 0.0495, 0.2058, 0.8957], ["O", "8f", 0.1973, 0.4382, 0.3007]], "relaxed_in": "r²SCAN", "starting_structure": "a measured one from the Crystallography Open Database"}, "values": {"neel_temperature_K": null}, "ground_state": {"method": "r²SCAN", "program": "dft", "energy_above_hull_meV_per_atom": 0, "magnetic_order": "antiferromagnetic"}, "notes_on_the_results": {"notes": ["This fit gave KCuF₃ five times its measured temperature, so with spins on Cu none of the figures below is given as a value.", "They are fitted to E = −Σ J e·e over pairs of unit vectors, so a positive J favours parallel spins. There are 6 couplings, out to 9.1 Å, which take in those of longer bonds. The fit has no separate term for 4 bonds within that reach. The fit misses the energies by 0.00 meV per spin, where those energies span 6.2 meV per spin. The spins are Cu 1.0 μB, by the orders' net moments.", "The chief couplings in meV, each with the first atom's number of such neighbours and how their spins lie: Cu–Cu −0.13 (2 at 4.76 Å, half opposed), −0.04 (2 at 4.76 Å, half opposed), −3.01 (2 at 5.14 Å, opposed), −0.01 (2 at 7.46 Å, opposed), +0.01 (4 at 8.82 Å, half opposed), 0.00 (4 at 9.05 Å, parallel).", "All of one atom's couplings add up to: Cu +6.05 meV. In such a sum each counts as positive where it favours this order. In the model, parallel spins lie 6.2 meV per spin above this order, with the structure held.", "Cooled in UppASD, the model ends in a spiral or canted state, 0.08 meV per spin below this order. That gain is 2.5% of the cooled state's energy. In that state the Cu–Cu pairs at 4.76 Å that are opposed in this order have a mean cosine of +0.01, and the Cu–Cu pairs at 4.76 Å that are parallel in this order have a mean cosine of −0.01.", "In a classical Monte Carlo (UppASD) the cooled state orders at 3.9 K, against 24 K in mean field. That state isn't the collinear order that was calculated. Its layers or chains are hardly coupled, or their couplings cancel, and a lone layer or chain of such spins never quite orders. So the Monte Carlo's figure is only an estimate: the temperature at which the order spreads across the finite sample that was simulated, or across one of its layers. Whether and where the real crystal orders would depend on its anisotropy and on quantum fluctuations, which are left out. The Curie–Weiss temperature is −25 K.", "The remaining notes are on the crystal's structure and ground state.", "Without a U, the gap in r²SCAN of a compound with moments on an open d shell can be several times too narrow."]}, "run_times": {"this_property": ["r²SCAN single point, 13 runs (spin-polarised): from 20 s to 65 s (both of those: 40 atoms, 18 k-points) on 16 vCPUs, summing to 7.0 min.", "r²SCAN single point (20 atoms, 30 k-points, spin-polarised): 68 s on 4 vCPUs (Intel Xeon).", "UppASD, classical Heisenberg Monte Carlo temperature scan with the model's ground state (4 spins and 32 couplings per cell, supercells of some thousands of spins): 37 s on 16 vCPUs (Intel Xeon).", "Together these used 2.1 vCPU-hours."]}}